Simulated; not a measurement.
{"property": "core-level binding energies and their shifts (XPS)", "surface": "hydroxylated hexagonal La₂O₃(0001), with 10.0 OH per nm²", "species": "What this step leaves on the surface.", "step": "Later ligand exchange, on hydroxylated hexagonal La₂O₃(0001), with 10.0 OH per nm²: first AlEt₃ monomer binds at O–H and loses Et as C₂H₆; and in this step the grafted group loses Et as C₂H₆ to another O–H", "equation": "O–H* + O–AlEt₂* → (O)₂AlEt* + C₂H₆", "notation": "A star marks what is bound to the surface. The atoms before a grafted atom count the surface's hydrogens that its ligands have taken, and it may be bonded to more. Et is ethyl.", "molecules": ["AlEt₃, triethylaluminium", "C₂H₆, ethane"], "structure_from": "r²SCAN+rVV10 in our DFT code relaxed it, after a search with a learned potential. In that functional the step's energy is -0.49 eV, where a negative one is downhill. That doesn't show that the step occurs, and the product may have lower forms.", "series": ["Core levels after a step on several surfaces: first AlEt₃ monomer binds at X–H and loses Et as C₂H₆; and in this step the grafted group loses Et as C₂H₆ to another X–H, changing the surface", "Core levels after a step on hydroxylated hexagonal La₂O₃(0001), with 10.0 OH per nm²: first AlL₃ binds at O–H and loses L as HL; and in this step the grafted group loses L as HL to another O–H, changing the ligand L", "Core levels after a step on hydroxylated hexagonal La₂O₃(0001), with 10.0 OH per nm²: AlEt₃ monomer loses one Et after another, the first as it arrives from the gas, changing the number of ligands already lost"], "slab": "The slab was cut from the bulk crystal, with 2 layers of five planes, of which the lowest is held. Water was split on it, at places that were sought with the learned potential PET-MAD and ranked in r²SCAN+rVV10. Its top layer is an oxyhydroxide, with one OH in twelve buried. Its back is bare and relaxed. Here its cell has 60 O, 36 La, 15 H, Al and 2 C in all, on 1.20 nm², which makes 0.83 of the added species per nm². The ending has many forms. This is the lowest that a search found in this cell, and an adsorbate may bring about a lower one. The clean face is metastable, as a rearranged form of a slab of 108 atoms lies about 0.2 eV lower in r²SCAN+rVV10.", "definition": "A binding energy is the energy that takes one electron out of that atom's core shell, with the other electrons relaxed and the nuclei held, as in the main line of an X-ray photoelectron spectrum (XPS). It counts from the clean face's vacuum level, with the substrate's own lines held where they are on the clean face, as spectra are aligned in practice. A measured spectrum counts from the sample's Fermi level, and so lies several eV lower, so it's the distances between the lines here, the substrate's included, that compare with one. A shift is this line less the other, so that a positive one is a higher binding energy. Its initial-state part is the change in the depth of the shell's Kohn–Sham level without a hole, and its final-state part is the rest, which is negative where the hole is better screened. Satellites, multiplets and vibrations are left out.", "method": "Plane-wave PAW DFT in VASP 6.6.1, in r²SCAN, HSE06 and PBEsol, all on that one structure, with a cutoff of 450 eV, real-space projectors, Gaussian smearing of 0.05 eV, the Γ point, and the Coulomb kernel cut off across the vacuum. The PAW files are O, La, H, Al_GW and C. Each energy is the difference of two self-consistent total energies, with and without the hole (ΔSCF). The hole is spherical and has no spin, and the rest of the core is frozen. The runs have no spin. The electron leaves the slab. Our own classical correction turns the thin slab, with a hole in every cell, into a thick solid with one hole. It treats the hole as a charge in a layered dielectric (after Komsa and Pasquarello, Phys. Rev. Lett. 110, 095505, 2013), whose permittivity is the slab's own answer to a field in r²SCAN. With a hole the bands' fillings are held, with few or no empty bands, so VASP's warnings of too few bands and of their order are expected. The energy is minimised until a step gains under 3 meV, or for at most 16 steps (twice, if those still gain over 30), in PBEsol from the ground state's orbitals, and then in each other functional from the last one's. That aims at the state which grows out of the ground state, though where the hole pulls an empty level down, electrons can drift into it. Charges are Bader's, from critic2, and count the hole's own. They're only a rough guide to a shift, since a hole makes its atom's basin swell, and the border between two atoms of one element moves easily. So a species' gain of Bader electrons overstates what the hole draws from the slab, most of all where its atom is bonded to the surface. A bond here is a distance within about 0.4 Å of the sum of two covalent radii. For H that is 0.3 Å, so a line's fragment may be named without an H that bridges to the surface.", "scale": "The calculation gives only differences, so each functional is made to match one measured line of each element, which no shift depends on: Al 2p3/2 at 72.7 eV from the Fermi level in aluminium (as given by Preobrajenski et al., 2021), with HSE06 made to match r²SCAN on AlCl3 gas instead; C 1s at 290.84 eV in CH4 gas (as given by Wang and Chong, 2025); O 1s at 539.9 eV in H2O gas (as given by Ozaki et al., 2016). ", "known_errors": "Our lab check was on OH, water and small molecules on oxides, half of them on TiO₂. r²SCAN missed 14 measured shifts between two lines of one element in one sample by 0.30 eV on average, or 11% of their mean size (HSE06 by 0.31 eV and PBEsol by 0.29 eV), and by 1.1 at most, and had the right sign in 14 of the 14 of 0.2 eV or more. It missed 4 distances between lines of unlike elements by 0.34 eV on average, or 0.16% (HSE06 by 0.26 eV and PBEsol by 0.53 eV), and by 0.5 at most. That met our own marks. It had no case like this one, with such a species on this sort of substrate, so these values' errors may be larger. The scale of Al is set in a metallic crystal, and carries over to other materials less well. On such scales r²SCAN's binding energies of gases were off from measurements by -0.1 to +0.1 eV for Sn, -1.2 to -0.3 eV for Ti, -1.1 to -0.3 eV for Cr, +0.3 to +0.4 eV for Fe and +0.2 to +0.9 eV for Co (at most 0.3%), and no other element was tested. A distance between such a line and another element's has that error too, and shifts between like compounds should be surer. On the molecules by which we chose the PAW files, r²SCAN's shifts differed on average from those of all-electron PySCF, whose whole core relaxes, by 0.15 eV for Al (6%; 6 molecules; 0.09 eV in the final-state part alone), 0.05 eV for C (1%; 10 molecules; 0.03 eV in the final-state part alone) and 0.03 eV for O (2%; 8 molecules; 0.05 eV in the final-state part alone). In tests on a few insulators and semiconductors, a line moved by 0.03 eV on average and 0.16 at most with the holes twice as far apart, at the same coverage (21 holes, in PBEsol); by 0.03 eV on average and 0.10 at most with a thicker slab (9 holes, in PBEsol); by 0.01 eV on average and 0.08 at most with a finer k-mesh (15 holes, in PBEsol); by 0.03 eV on average and 0.13 at most with a cutoff of 600 eV and exact projectors (9 holes, in r²SCAN). Between our thin slabs of one compound, the distance of the substrate's own lines from each other varies by up to about 0.4 eV (0.7 in SrTiO₃). No shift of a surface species from a free molecule was checked against measurements, and such a one also has the error of the face's vacuum level. The lines are for this coverage, and include the field of the species in the other cells. In three PBEsol tests outside metals, a quarter of the coverage moved a line by 0.14 to 0.37 eV, or 14 to 27% of the species' change to the vacuum level. A line also depends on its structure: bonds 0.02 Å shorter moved one molecule's Hf 4f by 0.22 eV.", "doubts_on_the_structure": ["Each line's atom is described by its bonds in the structure that was used."], "not_calculated": "La's line, which charge transfer splits in two.", "substrate": {"about": "Its own lines are of a hole on one atom near the clean slab's middle, which is only 6 Å under its outermost atoms, moved by their initial-state shifts to the mean of that element's atoms there.", "doubt": "The energy of the hole in O was slow to settle, so such a line, and the shifts from it, are less sure.", "binding_energy_eV": {"O 1s": {"r²SCAN": 532.08, "HSE06": 532.0, "PBEsol": 532.34}}, "standard_deviation_of_those_atoms'_levels_in_r²SCAN_eV": {"O": 0.11}, "electronic_permittivity_in_the_slab's_middle_in_r²SCAN": 4.2, "change_of_the_vacuum_level_from_the_clean_face's_in_r²SCAN_eV": 0.64}, "lines": [{"line": "Al 2p3/2", "atom": "Al1", "which_is": "Al in C2H5Al, bonded to C, and to 3 O of the surface", "atoms_like_it_with_itself": 1, "bond_lengths_ang": {"C": [1.97], "surface O": [1.77, 1.79, 1.81]}, "height_over_the_clean_face's_outermost_heavy_atom_ang": 0.6, "doubt": "Its energy was slow to settle, as La₂O₃'s is without a hole too, and so is a little less sure.", "binding_energy_eV": {"r²SCAN": 76.12, "HSE06": 76.05, "PBEsol": 76.02}, "shifts": [{"from": "free AlEt3's Al bonded to 3 C", "eV": {"r²SCAN": -2.78, "HSE06": -2.83, "PBEsol": -2.86}, "initial-state_part_in_r²SCAN_eV": -1.72, "final-state_part_in_r²SCAN_eV": -1.06}], "in_r²SCAN": {"bader_charge_without_and_with_the_hole_e": [2.4, 2.7], "species'_gain_of_bader_electrons_with_the_hole": 0.39, "correction_for_the_hole's_images_already_included_eV": 3.15}}, {"line": "C 1s", "atom": "C2", "which_is": "C in C2H5Al, bonded to 2 H, C and Al", "atoms_like_it_with_itself": 1, "bond_lengths_ang": {"H": [1.1, 1.1], "C": [1.54], "Al": [1.97]}, "height_over_the_clean_face's_outermost_heavy_atom_ang": 2.3, "doubt": "Its energy was slow to settle, as La₂O₃'s is without a hole too, and so is a little less sure.", "binding_energy_eV": {"r²SCAN": 287.27, "HSE06": 287.33, "PBEsol": 287.38}, "shifts": [{"from": "free AlEt3's C bonded to 2 H, C and Al", "eV": {"r²SCAN": -2.09, "HSE06": -2.07, "PBEsol": -2.1}, "initial-state_part_in_r²SCAN_eV": -1.29, "final-state_part_in_r²SCAN_eV": -0.8}], "in_r²SCAN": {"bader_charge_without_and_with_the_hole_e": [-0.6, -1.28], "species'_gain_of_bader_electrons_with_the_hole": 0.12, "correction_for_the_hole's_images_already_included_eV": 3.46}}, {"line": "C 1s", "atom": "C3", "which_is": "C in C2H5Al, bonded to 3 H and C", "atoms_like_it_with_itself": 1, "bond_lengths_ang": {"H": [1.1, 1.1, 1.1], "C": [1.54]}, "height_over_the_clean_face's_outermost_heavy_atom_ang": 2.4, "doubt": "Its energy was slow to settle, as La₂O₃'s is without a hole too, and so is a little less sure.", "binding_energy_eV": {"r²SCAN": 288.61, "HSE06": 288.65, "PBEsol": 288.6}, "shifts": [{"from": "free AlEt3's C bonded to 3 H and C", "eV": {"r²SCAN": -1.73, "HSE06": -1.7, "PBEsol": -1.77}, "initial-state_part_in_r²SCAN_eV": -0.81, "final-state_part_in_r²SCAN_eV": -0.92}], "in_r²SCAN": {"bader_charge_without_and_with_the_hole_e": [0.02, -1.07], "species'_gain_of_bader_electrons_with_the_hole": 0.08, "correction_for_the_hole's_images_already_included_eV": 3.49}}, {"line": "O 1s", "atom": "O4", "which_is": "surface O bonded to H and La, and to Al of the species", "atoms_like_it_with_itself": 1, "bond_lengths_ang": {"H": [0.98], "La": [2.5], "species Al": [1.81]}, "hydrogen_bonds": ["donated to O, 1.97 Å from the H"], "height_over_the_clean_face's_outermost_heavy_atom_ang": 0.4, "doubt": "Its energy was slow to settle, as La₂O₃'s is without a hole too, and so is a little less sure.", "binding_energy_eV": {"r²SCAN": 534.69, "HSE06": 534.65, "PBEsol": 534.68}, "shifts": [{"from": "the substrate's own line", "eV": {"r²SCAN": 2.61, "HSE06": 2.64, "PBEsol": 2.34}, "initial-state_part_in_r²SCAN_eV": 1.04, "final-state_part_in_r²SCAN_eV": 1.57}], "in_r²SCAN": {"bader_charge_without_and_with_the_hole_e": [-1.49, -0.9], "correction_for_the_hole's_images_already_included_eV": 3.09}}, {"line": "O 1s", "atom": "O5", "which_is": "surface O bonded to 3 La, and to Al of the species", "atoms_like_it_with_itself": 2, "bond_lengths_ang": {"La": [2.33, 2.62, 2.93], "species Al": [1.77]}, "height_over_the_clean_face's_outermost_heavy_atom_ang": -0.3, "doubt": "Its energy was slow to settle, as La₂O₃'s is without a hole too, and so is a little less sure.", "binding_energy_eV": {"r²SCAN": 532.54, "HSE06": 532.48, "PBEsol": 532.71}, "shifts": [{"from": "the substrate's own line", "eV": {"r²SCAN": 0.46, "HSE06": 0.47, "PBEsol": 0.37}, "initial-state_part_in_r²SCAN_eV": -0.1, "final-state_part_in_r²SCAN_eV": 0.56}], "in_r²SCAN": {"bader_charge_without_and_with_the_hole_e": [-1.52, -0.89], "range_of_the_like_atoms'_initial-state_shifts_from_this_one_eV": [0.0, 0.11], "correction_for_the_hole's_images_already_included_eV": 3.0}}, {"line": "O 1s", "atom": "O6", "which_is": "surface O bonded to H and 2 La", "atoms_like_it_with_itself": 1, "bond_lengths_ang": {"H": [0.96], "La": [2.56, 2.58]}, "hydrogen_bonds": ["accepted from O, 1.97 Å from the H"], "height_over_the_clean_face's_outermost_heavy_atom_ang": 0.0, "doubt": "Its energy was slow to settle, as La₂O₃'s is without a hole too, and so is a little less sure.", "binding_energy_eV": {"r²SCAN": 534.26, "HSE06": 534.2, "PBEsol": 534.32}, "shifts": [{"from": "the substrate's own line", "eV": {"r²SCAN": 2.18, "HSE06": 2.2, "PBEsol": 1.98}, "initial-state_part_in_r²SCAN_eV": 0.7, "final-state_part_in_r²SCAN_eV": 1.48}], "in_r²SCAN": {"bader_charge_without_and_with_the_hole_e": [-1.34, -0.83], "correction_for_the_hole's_images_already_included_eV": 3.05}}], "agreement_of_the_functionals": {"shifts_whose_sign_they_agree_on": 6, "shifts_whose_sign_they_disagree_on": 0, "their_mean_span": "0.13 eV, or 7% of the shifts' mean size"}, "clean_face's_top_atoms'_binding_energies_in_r²SCAN_eV": ["O bonded to H and 2 La, 0.0 Å deep: 534.17", "O bonded to H and 3 La, 0.3 Å deep: 534.66", "O bonded to 4 La, 2.4 Å deep: 532.16", "O bonded to 6 La, 3.3 Å deep: 531.82", "O bonded to 5 La, 3.2 Å deep: 531.90"], "structure": {"about": "In Å, with z along the outward normal. The atoms with lines are numbered, and the rest of the species and the slab's nearest atoms follow.", "cell_ang": [[11.786, 0.0, 0.0], [-5.893, 10.207, 0.0], [0.0, 0.0, 25.0]], "atoms": ["Al1 0.00 0.00 0.00", "C2 0.78 0.57 1.72", "C3 0.71 2.10 1.85", "O4 -1.79 0.19 -0.17", "O5 0.43 -1.50 -0.83", "O6 -4.10 -1.50 -0.52", "H 1.26 2.59 1.04", "H -0.32 2.46 1.79", "H 1.13 2.48 2.79", "H 0.26 0.11 2.57", "H 1.82 0.24 1.80", "H -4.44 -1.66 0.36", "H -2.50 -0.46 -0.01", "O 0.46 1.08 -1.36", "La 0.12 -3.43 -2.11", "La -1.46 -0.16 -2.62", "La -3.65 -3.59 -1.91", "La -5.74 -0.29 -2.10", "La 2.28 -0.44 -2.35", "H -4.36 1.25 -0.01", "O -5.43 -2.48 -2.94", "H -5.54 -4.96 0.22", "H -1.74 3.97 -0.37", "O 0.47 -1.12 -3.92", "O 2.32 -3.07 -2.88", "O -3.69 0.36 -3.09", "O -4.93 1.65 -0.67", "O -1.96 -2.37 -2.94", "H -7.68 1.14 -0.41", "H -7.72 -1.64 0.06", "O -5.47 -4.79 -0.72", "O -7.57 -1.67 -0.89", "La 0.40 3.19 -2.37"]}, "run_times": ["the ground state of a slab in VASP, in PBEsol and then r²SCAN and then HSE06, with its answer to a field (114 atoms): 4,949 s on 16 vCPUs (AMD EPYC).", "a core hole of a slab in VASP, in PBEsol and then r²SCAN and then HSE06, 6 runs (114 atoms): 1,757 to 2,214 s each on 16 vCPUs (AMD EPYC, Intel Xeon)."]}